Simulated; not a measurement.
{"formula": "MgHf2Nb", "space_group": "P4/mmm", "property": "Bader charges", "method": {"name": "r²SCAN, with Bader's analysis of the density", "program": "our DFT code", "known_error": "In our tests on over 100 crystals, our DFT code's and VASP's mean charges of an element differed by 0.01 e in the median, and by about 0.3 e at most, in perchlorates, where our DFT code's match a calculation with all the electrons."}, "notes": ["A Bader charge is not an oxidation state: in a salt it's usually smaller, and in an alloy it also counts how the atoms share the space.", "Our own script averages the atoms' charges, and gives any maximum of the density on a bond between two like atoms of a non-metal or metalloid to those atoms.", "Electrons between the atoms, as in an electride, count as an atom's unless the density has a maximum there.", "The values leave out spin–orbit coupling."], "values": {"mean_charges_e": {"Mg": 1.17, "Hf": -0.07, "Nb": -1.03}, "mean_basin_volumes_Å3": {"Mg": 9.1, "Hf": 25.3, "Nb": 24.6}}, "structure": {"cell": {"a": 3.457, "c": 7.057}, "sites": [["Mg", "1a", 0, 0, 0], ["Hf", "2h", 0.5, 0.5, 0.2752], ["Nb", "1b", 0, 0, 0.5]], "relaxed_in": "r²SCAN", "starting_structure": "a calculated one from the Alexandria database"}, "ground_state": {"method": "r²SCAN", "program": "our DFT code", "energy_above_hull_meV_per_atom": 97, "magnetic_order": "none"}, "run_times": {"this_property": ["Our DFT code, r²SCAN single point with Bader charges (4 atoms, 2,560 k-points): 19 s on 4 vCPUs (AMD EPYC)."]}}